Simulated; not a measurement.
{"formula": "HfTi2Rh3", "space_group": "P4/mmm", "property": "relaxed structure and formation energy", "method": {"name": "r²SCAN", "program": "dft", "known_error": "On alloys and other crystals with few anions or none in our tests, it missed measured formation enthalpies by 0.05 eV per atom and volumes by 1.5% on average. Its competing phases and elements may have used any of our builds. Put on one zero, their energies agreed within 0.13 meV per atom in nine of ten, but about one magnetic run in fifty ended in another state."}, "notes": ["A learned potential took the relaxation's first steps, and DFT finished it. No distortion of lower symmetry was looked for, except any that an order of spins or orbitals brings, so the crystal may be unstable against one.", "The values with spin–orbit coupling rest on a further run, with no atom moved. All the others leave it out.", "The hull is built from a list of measured and predicted phases of these elements, in the same method. Most of those were relaxed by a learned potential and then loosely by DFT, which in a few left the potential's cell as it was.", "In our tests the cohesive energies of 22 transition metals missed by 0.4 eV per atom on average, and a compound carries its elements' errors in proportion.", "The states at the Fermi level are averaged over about 0.1 eV.", "A label such as Rh1 counts that element's sites, in the structure's order.", "The formation energy is relative to hcp Hf, ω-Ti (lower in r²SCAN than its usual form) and fcc Rh.", "Our list of phases has no other structure of this formula, so none was compared."], "values": {"formation_energy_eV_per_atom": -0.825, "energy_above_hull_meV_per_atom": 41, "cohesive_energy_eV_per_atom": 6.17, "band_gap_eV": 0.0, "states_at_fermi_level_per_eV_per_atom": 0.74, "unenhanced_sommerfeld_coefficient_mJ_per_K2_per_mol_of_atoms": 1.74, "density_g_per_cm3": 10.4, "volume_Å3_per_atom": 15.51, "magnetic_order": "none", "formation_energy_with_spin_orbit_eV_per_atom": -0.824, "band_gap_with_spin_orbit_eV": 0.0, "states_at_fermi_level_with_spin_orbit_per_eV_per_atom": 0.73, "dimensions_of_bonding": 3, "is_polar": false, "nearest_neighbours_Å": {"Ti–Rh": 2.61, "Hf–Rh": 2.91}, "neighbours": {"Hf": "8 Rh at 2.91 Å, 4 Hf at 3.03 Å and 2 Ti at 3.46 Å", "Ti": "8 Rh (4 at 2.61 and 4 at 2.68 Å), 5 Ti (4 at 3.03 and 1 at 3.24 Å) and 1 Hf at 3.46 Å", "Rh1": "8 Ti at 2.68 Å and 6 Rh (4 at 3.03 and 2 at 3.11 Å)", "Rh2": "4 Ti at 2.61 Å, 4 Hf at 2.91 Å and 5 Rh (4 at 3.03 and 1 at 3.11 Å)"}, "lowest_mixture_of_other_formulas": [{"formula": "TiRh", "space_group": "Cmcm", "share_of_atoms": 0.5, "formation_energy_eV_per_atom": -0.814, "structure_is_by_analogy": true}, {"formula": "Hf2TiRh3", "space_group": "Immm", "share_of_atoms": 0.5, "formation_energy_eV_per_atom": -0.917, "structure_is_by_analogy": true}], "energy_above_that_mixture_meV_per_atom": 41}, "structure": {"cell": {"a": 3.027, "c": 10.159}, "sites": [["Hf", "1a", 0, 0, 0], ["Ti", "2g", 0, 0, 0.3408], ["Rh", "1d", 0.5, 0.5, 0.5], ["Rh", "2h", 0.5, 0.5, 0.1936]], "relaxed_in": "r²SCAN", "before_relaxation": {"source": "a calculated one from the Alexandria database", "space_group": "P4/mmm", "cell": {"a": 3.067, "c": 10.071}, "sites": [["Hf", "1a", 0, 0, 0], ["Ti", "2g", 0, 0, 0.3411], ["Rh", "1d", 0.5, 0.5, 0.5], ["Rh", "2h", 0.5, 0.5, 0.1908]]}}, "notes_on_the_results": {"notes": ["No lower state came from starting with parallel or opposed spins."]}, "run_times": {"relaxation_and_ground_state": ["The learned potential PET-MAD, first guess at the structure, which DFT may not use (6 atoms): 11 s on 4 vCPUs (AMD EPYC).", "r²SCAN single point, 12 runs: from 8 s (6 atoms, 392 k-points, light settings) to 33 s (12 atoms, 200 k-points, spin-polarised, light settings) on 4 vCPUs (AMD EPYC), summing to 3.3 min.", "r²SCAN relaxation (6 atoms, 392 k-points, 6 steps): 16 s on 4 vCPUs (AMD EPYC).", "r²SCAN relaxation (6 atoms, 972 k-points, 4 steps): 10 s on 16 vCPUs (AMD EPYC).", "r²SCAN single point with band energies (6 atoms, 486 k-points, bands at 234 k-points): 22 s on 4 vCPUs (AMD EPYC).", "r²SCAN single point with density of states (6 atoms, 200 k-points, 1,600-point k-mesh for the density of states): 13 s on 4 vCPUs (AMD EPYC).", "r²SCAN+SOC single point with density of states (6 atoms, 200 k-points, 1,600-point k-mesh for the density of states): 15 s on 16 vCPUs (AMD EPYC).", "Together these used 24 vCPU-minutes."]}}